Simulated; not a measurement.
{"formula": "VP3O9", "space_group": "Cc", "property": "vacancy", "of": {"defect": "P vacancy", "charge": 0}, "method": {"name": "r²SCAN+U (U = 1 eV on V) supercell, relaxed in a fixed cell", "program": "dft", "known_error": ""}, "notes": ["Only the neutral defect was calculated, though in a crystal with a gap a charged one may cost less.", "An element's sites are numbered in the order in which the structure lists them.", "The remaining notes are on the crystal's structure and ground state.", "In our tests on oxides, the gap in r²SCAN with a U missed measured ones by 0.5 eV on average, and was about as often too wide as too narrow.", "r²SCAN+U can choose the wrong magnetic order, or give one to a crystal that really has none."], "caution": "Some of these results are doubtful; see the notes after them.", "values": {"formation_energy_with_its_atom_put_in_its_element_eV": null, "element_as": null, "change_of_net_moment_muB": null}, "structure": {"cell": {"a": 13.242, "b": 19.169, "c": 9.473, "beta": 127.19}, "sites": [["V", "4a", 0, 0.0796, 0], ["V", "4a", 0.0034, 0.4116, 0.0035], ["V", "4a", 0.4812, 0.2553, 0.9666], ["P", "4a", 0.1287, 0.1958, 0.303], ["P", "4a", 0.1294, 0.1365, 0.8091], ["P", "4a", 0.146, 0.4728, 0.8382], ["P", "4a", 0.2253, 0.3552, 0.7098], ["P", "4a", 0.2529, 0.3135, 0.2546], ["P", "4a", 0.2653, 0.0197, 0.7743], ["P", "4a", 0.348, 0.1369, 0.6541], ["P", "4a", 0.3522, 0.1978, 0.1529], ["P", "4a", 0.3651, 0.4691, 0.6807], ["O", "4a", 0.0179, 0.214, 0.2987], ["O", "4a", 0.0283, 0.1094, 0.818], ["O", "4a", 0.0476, 0.4644, 0.8666], ["O", "4a", 0.0914, 0.1703, 0.6419], ["O", "4a", 0.0987, 0.163, 0.1381], ["O", "4a", 0.1295, 0.4695, 0.2211], ["O", "4a", 0.1288, 0.3086, 0.5641], ["O", "4a", 0.1343, 0.3374, 0.083], ["O", "4a", 0.1534, 0.0183, 0.1232], ["O", "4a", 0.1548, 0.4007, 0.7652], ["O", "4a", 0.22, 0.2609, 0.3525], ["O", "4a", 0.2177, 0.1445, 0.4625], ["O", "4a", 0.2171, 0.1897, 0.9669], ["O", "4a", 0.2282, 0.076, 0.8579], ["O", "4a", 0.2639, 0.4083, 0.6202], ["O", "4a", 0.2824, 0.4761, 0.0251], ["O", "4a", 0.3285, 0.0616, 0.7017], ["O", "4a", 0.3343, 0.2702, 0.2151], ["O", "4a", 0.3403, 0.3667, 0.3878], ["O", "4a", 0.34, 0.324, 0.873], ["O", "4a", 0.3565, 0.1887, 0.7781], ["O", "4a", 0.3678, 0.0209, 0.4307], ["O", "4a", 0.374, 0.1422, 0.278], ["O", "4a", 0.3978, 0.499, 0.8497], ["O", "4a", 0.4524, 0.2095, 0.1293], ["O", "4a", 0.4557, 0.1355, 0.6435], ["O", "4a", 0.4736, 0.4459, 0.6845]], "relaxed_in": "r²SCAN+U (U = 1 eV on V)", "starting_structure": "a measured one from the Crystallography Open Database"}, "ground_state": {"method": "r²SCAN+U", "program": "dft", "energy_above_hull_meV_per_atom": 0, "magnetic_order": "ferromagnetic", "kind_of_order_is_decided_in_this_method": false}, "notes_on_the_results": {"notes": ["Those differ slightly, which adds to the error of any difference between the runs, and can by itself fail a check.", "Its energy isn't settled. It changes the moments of atoms over 5.0 Å away by up to 0.7 μB, so the supercell has left the crystal's magnetic state. In a supercell of 78 atoms that repeats every 9.5 Å, the calculation gave 8.20 eV for the vacancy on P1, against black P (space group Cmce; measured enthalpies usually start from red P or else from white P, which lies higher). The cell's net moment changed by −5.00 μB. A lone vacancy's energy in this crystal may be very different, so nothing here counts as a value. A learned potential (PET-OMat) gave DFT its first guess. 30 further starting structures for DFT, on three of the sites, had a new bond or two between the vacancy's anions, or one anion moved into the empty site. Those gave no clearly lower form.", "The remaining notes are on the crystal's structure and ground state.", "The magnetic order is undecided, since the lowest states are too close to rank with confidence."]}, "run_times": {"this_property": ["The learned potential PET-OMat, relaxations of a supercell with a vacancy (77 atoms, 9 defect positions): 10 min on 16 vCPUs (AMD EPYC).", "r²SCAN+U relaxation in a fixed cell, 50 runs (6 k-points, spin-polarised): from 2.0 min (77 atoms, 16 steps) to 16 min (77 atoms, 28 steps) on 16 vCPUs, summing to 4.9 h.", "r²SCAN+U single point, 17 runs (spin-polarised): from 38 s (77 atoms, 16 k-points) to 1.8 min (77 atoms, 6 k-points) on 16 vCPUs, summing to 20 min.", "r²SCAN+U relaxation in a fixed cell (77 atoms, 6 k-points, spin-polarised, 24 steps): 59 min on 16 vCPUs (Intel Xeon).", "Together these used 102 vCPU-hours.", "Its runs, timed or not, include those on the perfect crystal, but not any shared ones behind its element's energy."]}}